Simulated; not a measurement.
{"formula": "Y2CH2", "space_group": "P-3m1", "property": "Seebeck coefficient against doping and temperature", "of": {"carriers": "electrons"}, "method": {"name": "Boltzmann equation at a constant relaxation time, on HSE06's bands with spin–orbit coupling, as our own script fitted them to its levels and r²SCAN's", "program": "The DFT code and BoltzTraP2 26.3.1", "known_error": "In our tests on five undoped semimetals at 300 K, it had the wrong sign in two, and missed the measured coefficients by 8 to 79 μV/K, while it gave another, Fe₂VAl, a false gap of about 1 eV. In later tests with the DFT code on ScAs and WSi₂, whose bands overlap by over 1 eV, it had the right signs, and missed their small coefficients by up to 7 μV/K. Our only test on a doped crystal whose bands overlap by over 0.1 eV in r²SCAN was Cu₃SbSe₄, which is really a semiconductor, and there it missed measured coefficients by up to 370 μV/K."}, "notes": ["BoltzTraP2 interpolated the bands from 505 k-points that symmetry leaves distinct, and misses further points near the edges by about 1 meV.", "Each mass is that of one parabolic band with as many electrons and the same conductivity or Seebeck coefficient. Those are of the electrons alone, and count the undoped crystal's own among them.", "The values without an axis are for grains of all orientations side by side.", "While one sign of carrier conducts, the coefficient depends on how the relaxation time changes with energy, and not on its length. The second set of values has scattering in proportion to the density of states, which in doped crystals missed measurements by more, nearly always falling short, and sometimes had the wrong sign. Among undoped semimetals it had the measured sign in CoSi, NbP, NbAs, TaAs and ScAs, but on r²SCAN's bands not in Fe₂VAl.", "Doping only moves the Fermi level in the static crystal's bands, which is crude at 10²¹ per cm³. Phonon drag and polarons are left out, and whether the crystal can be so doped or so heated isn't calculated."], "caution": "Some of these results are doubtful; see the notes after them.", "structure": {"cell": {"a": 3.665, "c": 6.007}, "sites": [["Y", "2d", "1/3", "2/3", 0.2245], ["C", "1a", 0, 0, 0], ["H", "2d", "1/3", "2/3", 0.6102]], "relaxed_in": "r²SCAN", "starting_structure": "a measured one, of the deuterated compound, from the Crystallography Open Database"}, "values": {"net_doping_per_cm3": [1e+18, 1e+19, 1e+20, 1e+21], "seebeck_coefficient_microvolt_per_K": {"300 K": [-32, -35, -47, -39], "600 K": [-37, -40, -64, -74], "900 K": [-37, -40, -67, -100]}, "seebeck_coefficient_with_scattering_by_density_of_states_microvolt_per_K": {"300 K": [88, 86, 50, -7], "600 K": [82, 83, 88, -3], "900 K": [68, 69, 79, 26]}, "seebeck_coefficient_by_axis_microvolt_per_K": {"a": {"300 K": [-28, -30, -43, -36], "600 K": [-30, -33, -56, -69], "900 K": [-27, -30, -55, -93]}, "c": {"300 K": [-39, -41, -52, -42], "600 K": [-47, -51, -75, -81], "900 K": [-51, -54, -81, -108]}}, "conductivity_over_relaxation_time_1e18_per_ohm_m_s": {"300 K": [13, 13, 16, 48], "600 K": [15, 15, 17, 47], "900 K": [18, 18, 20, 46]}, "conductivity_over_relaxation_time_by_axis_1e18_per_ohm_m_s": {"a": {"300 K": [11, 12, 14, 39], "600 K": [13, 13, 15, 38], "900 K": [16, 16, 17, 37]}, "c": {"300 K": [16, 17, 21, 67], "600 K": [19, 19, 22, 66], "900 K": [23, 23, 25, 66]}}, "undoped_seebeck_coefficient_microvolt_per_K": {"300 K": -32, "600 K": -37, "900 K": -37}, "undoped_seebeck_coefficient_with_scattering_by_density_of_states_microvolt_per_K": {"300 K": 88, "600 K": 81, "900 K": 67}, "undoped_seebeck_coefficient_by_axis_microvolt_per_K": {"a": {"300 K": -28, "600 K": -29, "900 K": -27}, "c": {"300 K": -38, "600 K": -47, "900 K": -50}}, "undoped_conductivity_over_relaxation_time_1e18_per_ohm_m_s": {"300 K": 13, "600 K": 15, "900 K": 18}, "undoped_conductivity_over_relaxation_time_by_axis_1e18_per_ohm_m_s": {"a": {"300 K": 11, "600 K": 13, "900 K": 16}, "c": {"300 K": 16, "600 K": 19, "900 K": 23}}, "undoped_carriers_of_each_sign_per_cm3": {"300 K": 7.8e+19, "600 K": 9.7e+19, "900 K": 1.2e+20}, "fermi_level_above_the_conduction_band_bottom_eV": {"300 K": [0.04, 0.04, 0.08, 0.25], "600 K": [0.01, 0.01, 0.05, 0.24], "900 K": [-0.03, -0.02, 0.02, 0.21]}, "conductivity_mass_in_electron_masses": {"300 K": [0.5, 0.5, 0.51, 0.61], "600 K": [0.54, 0.54, 0.55, 0.64], "900 K": [0.59, 0.59, 0.59, 0.67]}, "seebeck_mass_in_electron_masses": {"300 K": [1.3, 1.3, 1.3, 1.5], "600 K": [1.3, 1.3, 1.3, 1.5], "900 K": [1.4, 1.4, 1.4, 1.5]}, "highest_power_factor_over_relaxation_time_1e10_W_per_m_K2_s": {"300 K": 7.2, "600 K": 26, "900 K": 47}, "doping_at_that_power_factor_per_cm3": {"300 K": 1e+21, "600 K": 1e+21, "900 K": 1e+21}, "seebeck_coefficient_at_that_power_factor_microvolt_per_K": {"300 K": -39, "600 K": -74, "900 K": -100}, "overlap_of_these_bands_eV": 0.33}, "ground_state": {"method": "r²SCAN", "program": "dft", "energy_above_hull_meV_per_atom": 0, "magnetic_order": "none"}, "notes_on_the_results": {"notes": ["The bands are r²SCAN's, corrected by a fit to HSE06's own levels at 72 k-points. Near the edges the fit misses a point that is left out of it by about 4 meV, on average.", "The bands have an overlap of 0.33 eV, against an overlap of 0.57 eV in r²SCAN with spin–orbit coupling. A narrow gap or an overlap can change much with the method, and these results with it.", "Within 0.3 eV of their bottom, the conduction bands have minima at M (3 valleys). Valleys with a barrier of under 15 meV between them count as one.", "If the real crystal has a gap, even HSE06 may leave it too narrow or closed, since the structure was relaxed without one, which can move the bonds that set it.", "The undoped crystal's own electrons and holes change the coefficient by 10 μV/K or more up to 10²⁰ per cm³ at 300 K, up to 10²¹ at 600 K and up to 10²¹ at 900 K, and the second set's often at heavier doping and lower temperature too. Those values hang on the overlap, and on giving electrons and holes the same relaxation time.", "The undoped values hang on the overlap, and the coefficient above all on the assumption that electrons and holes have the same relaxation time. At 300, 600 and 900 K the two sets disagree even in its sign, so the bands alone don't settle it.", "The highest power factor is sought among the dopings of 10¹⁷ to 10²¹ per cm³ that give the coefficient the carriers' own sign, and leave the Fermi level within 0.5 eV of the overlap. At 300, 600 and 900 K it is still rising at one of those limits. At 300 and 600 K its coefficient is under 100 μV/K in size, so the carriers' own conduction of heat would leave a poor thermoelectric."]}, "run_times": {"this_property": ["r²SCAN+SOC single point with band energies, 6 runs (5 atoms, 847 k-points): from 8 s (bands at 72 k-points) to 12 s (bands at 265 k-points) on 16 vCPUs (Intel Xeon), summing to 60 s.", "Gaussian-process model of a hybrid's correction to the bands, 3 runs: 1 to 2 s each on 4 vCPUs (AMD EPYC), summing to 5 s.", "HSE06+SOC single point with band energies, 2 runs (5 atoms, 144 k-points, light settings): 50 s (bands at 28 k-points) and 54 s (bands at 20 k-points) on 16 vCPUs (Intel Xeon).", "BoltzTraP2, band interpolation and Boltzmann transport (5 atoms, 4 bands, 505 irreducible k-points): 8 s on 4 vCPUs (AMD EPYC).", "BoltzTraP2, band interpolation and search for valleys (5 atoms, 4 bands, 505 irreducible k-points): 7 s on 4 vCPUs (AMD EPYC).", "Together these used 45 vCPU-minutes."]}}